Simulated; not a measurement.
{"formula": "PbFe12O19", "space_group": "P6_3/mmc", "property": "a calculation that gave no result", "of": "relaxed structure and ground state", "method": {"name": "optB86b-vdW", "program": "VASP 6.6.1", "in_general": "The crystal is relaxed with density functional theory in VASP, a plane-wave PAW code, using optB86b-vdW, a nonlocal van der Waals functional, with spin. DFT starts from a learned potential's guess (PET-MAD or PET-OMat) where that lies near the starting structure, and from the starting structure too where the guess goes far. A few collinear magnetic orders are tried wherever a moment survives, and the relaxation keeps the starting symmetry unless such an order lowers it. All this is at 0 K, for perfectly ordered crystals, without zero-point energy, spin–orbit coupling or a Hubbard U. VASP gives the energies, forces and stresses, and our own optimiser moves the atoms and the cell, with the stress corrected for the finite cutoff."}, "notes": ["Its times may leave out other runs that it had begun."], "structure": {"relaxed_in": null, "starting_structure": "a calculated one from the Materials Project", "before_relaxation": {"space_group": "P6_3/mmc", "cell": {"a": 5.966, "c": 23.222}, "sites": [["Pb", "2c", "1/3", "2/3", 0.25], ["Fe", "2a", 0, 0, 0], ["Fe", "2b", 0, 0, 0.25], ["Fe", "4f", "1/3", "2/3", 0.5269], ["Fe", "4f", "1/3", "2/3", 0.6909], ["Fe", "12k", 0.1678, 0.3356, 0.1085], ["O", "4e", 0, 0, 0.1522], ["O", "4f", "1/3", "2/3", 0.0562], ["O", "6h", 0.8174, 0.6348, 0.25], ["O", "12k", 0.1518, 0.3036, 0.5505], ["O", "12k", 0.4976, 0.9952, 0.1498]]}}, "notes_on_the_results": {"notes": ["It was stopped before it finished."]}, "run_times": {"this_calculation": ["The learned potential PET-OMat, first guess at the structure, which DFT may not use (64 atoms): 9 s on 4 vCPUs (Intel Xeon).", "VASP, optB86b-vdW single point (64 atoms, 9 k-points, spin-polarised, light settings): 22 min on 32 vCPUs (AMD EPYC).", "The learned potential PET-OMat, finite-difference Hessian to precondition DFT's relaxation (64 atoms): 13 s on 4 vCPUs (Intel Xeon).", "VASP, optB86b-vdW relaxation, unfinished (64 atoms, 50 k-points, spin-polarised): 10 h on 32 vCPUs (AMD EPYC).", "Together these used 332 vCPU-hours."]}}